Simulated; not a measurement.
{"formula": "NaMo3O4(PO4)3", "space_group": "P-1", "property": "refractive index and optical absorption", "method": {"name": "r²SCAN+U by independent particles, moved to HSE06's gap, without excitons, local fields, phonons or spin–orbit coupling", "program": "dft", "known_error": "We have no test on magnets, and in our tests on 54 other crystals with direct gaps over 1.2 eV, it missed the refractive index measured below the gap by 3% on average."}, "notes": ["In a magnet one shift for all transitions is crude, and those within an ion's own shell, which colour many such crystals, are missing.", "The onsets share the error of HSE06's gap. In our one test on a magnet of a 4d or 5d metal HSE06's gap was about 2 eV wider than the measured one, and in 44 magnetic insulators of 3d metals it missed by 0.7 eV on average.", "Coordinates of k are in the reciprocal axes of the conventional cell.", "The remaining notes are on the crystal's structure and ground state.", "The gap in r²SCAN+U may be too narrow, but a U on Mo or W can also open a gap in a crystal that is really a metal.", "r²SCAN+U can choose the wrong magnetic order, or give one to a crystal that really has none.", "A U can give moments to a compound with one d electron that really has none, as it does the metal SrVO₃, and VO₂, whose ions really pair."], "caution": "Some of these results are doubtful; see the notes after them.", "values": {"refractive_index_at_long_wavelengths": 1.91, "electronic_permittivity": 3.63, "refractive_index_at_589_nm": 1.98, "refractive_index_at_589_nm_by_polarisation": {"at 33° from a": 1.91, "at 37° from c": 1.95, "at 36° from b": 2.06}, "birefringence_at_long_wavelengths": 0.159, "birefringence_at_589_nm": 0.15, "abbe_number": null, "onset_of_direct_absorption_at_1_per_μm_eV": 2.91, "onset_above_band_gap_eV": 0.83, "onset_of_direct_absorption_at_10_per_μm_eV": 4.47, "direct_absorption_at_589_nm_per_μm": 0, "efficiency_of_an_ideal_solar_cell_0.5_μm_thick_by_direct_absorption_percent": 7.6}, "structure": {"cell": {"a": 6.421, "b": 7.596, "c": 12.842, "alpha": 79.6, "beta": 78.93, "gamma": 82.52}, "sites": [["Na", "2i", 0.0909, 0.3117, 0.3252], ["Mo", "2i", 0.0863, 0.2536, 0.8375], ["Mo", "2i", 0.2966, 0.7871, 0.4613], ["Mo", "2i", 0.4372, 0.7956, 0.8542], ["P", "2i", 0.0769, 0.1613, 0.1021], ["P", "2i", 0.1892, 0.1484, 0.5795], ["P", "2i", 0.4399, 0.5141, 0.6839], ["O", "2i", 0.0197, 0.248, 0.5138], ["O", "2i", 0.0811, 0.9603, 0.101], ["O", "2i", 0.1029, 0.5773, 0.1806], ["O", "2i", 0.1226, 0.2656, 0.9885], ["O", "2i", 0.1372, 0.7648, 0.835], ["O", "2i", 0.1209, 0.1739, 0.6964], ["O", "2i", 0.2116, 0.9455, 0.5797], ["O", "2i", 0.2497, 0.1933, 0.1641], ["O", "2i", 0.2789, 0.5912, 0.6105], ["O", "2i", 0.2935, 0.9669, 0.3645], ["O", "2i", 0.3418, 0.3891, 0.7837], ["O", "2i", 0.3584, 0.5821, 0.3756], ["O", "2i", 0.3602, 0.0206, 0.8576], ["O", "2i", 0.3957, 0.231, 0.5264], ["O", "2i", 0.4037, 0.6901, 0.9809], ["O", "2i", 0.4791, 0.332, 0.2726]], "relaxed_in": "r²SCAN+U (U = 2.7 eV on Mo)", "starting_structure": "a measured one from the Crystallography Open Database"}, "ground_state": {"method": "r²SCAN+U", "program": "dft", "energy_above_hull_meV_per_atom": 3, "magnetic_order": "ferrimagnetic"}, "notes_on_the_results": {"notes": ["Every transition is moved up by 0.34 eV, which makes the least direct gap 2.18 eV, as in HSE06. The band gap in HSE06 is 2.09 eV, and without a phonon or the flip of a spin nothing is absorbed between the two.", "The transition across r²SCAN+U's least direct gap, at the zone-boundary point k = (0.5, 0, 0), is weak: its Kane energy 2|p|²/m is 0.01 eV, as a mean over polarisations. That is summed over the 2 transitions within about 0.03 eV of the lowest. The first transition at that point whose mean Kane energy is 1 eV or more lies 2.34 eV higher.", "Direct absorption that is under 1 per μm, but can still matter in a thick piece, begins at the least direct gap of 2.18 eV.", "Some polarisation reaches 1 per μm at 2.20 eV, and each has done so by 3.12 eV. But they don't all reach it at once until 3.70 eV.", "Up to 9 eV, the mean ε₂, smoothed by 0.1 eV, has peaks of 2.8 at 5.9 eV, 3.1 at 6.8 eV and 3.1 at 8.4 eV.", "The mean index rises by 0.0329 from 656 to 486 nm, for an Abbe number of 29.7, which doesn't count, since the crystal absorbs at or near those wavelengths.", "Sunlight (AM1.5G) offers 12.7 mA/cm² above the band gap of 2.09 eV, of which a film 500 nm thick on a mirror, with no reflection at its front, absorbs 4.7 by direct transitions. With only the radiative loss of a perfect absorber with that gap, a film's efficiency would be 7.6%.", "HSE06 can hold up moments and open a false gap in a compound of a 4d or 5d metal that is really a metal, as many ruthenates and molybdates are.", "The remaining notes are on the crystal's structure and ground state.", "Its opposed Mo moments are equal, as in an antiferromagnet, and it counts as ferrimagnetic only because no symmetry relates their sites."]}, "run_times": {"this_property": ["HSE06 single point with band energies, 2 runs (46 atoms, 18 k-points, bands at 8 k-points, spin-polarised): 1.8 to 1.9 min each on 32 vCPUs (AMD EPYC).", "PBEsol+U single point, 2 runs (46 atoms, 4 k-points, spin-polarised): 16 to 22 s each on 4 vCPUs (AMD EPYC).", "PBEsol+U search for the lowest filling of the orbitals (46 atoms, 4 k-points, spin-polarised, light settings): 1.7 min on 4 vCPUs (AMD EPYC).", "r²SCAN+U single point with independent-particle optics (46 atoms, 96 k-points, 324 bands, k·p interpolation between the k-points, spin-polarised): 5.2 min on 16 vCPUs (AMD EPYC).", "r²SCAN+U single point with independent-particle optics (46 atoms, 96 k-points, 1 k-point for the optics, 94 empty bands, spin-polarised): 3.9 min on 16 vCPUs (AMD EPYC).", "Together these used 4.6 vCPU-hours."]}}